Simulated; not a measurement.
{"formula": "Ag5Au3", "space_group": "Cmmm", "property": "electric field gradients and quadrupole couplings", "method": {"name": "r²SCAN", "program": "dft", "known_error": "These runs use's own PAW data, which differ from the ground state's."}, "notes": ["The gradients are for atoms at rest. Vzz is the tensor's principal value of largest size. A coupling is the size of eQVzz/h, for the isotope's tabulated quadrupole moment Q (Stone, IAEA, INDC(NDS)-0833, 2021). A site's number counts its element's sites in the structure's order.", "Spin–orbit coupling is left out, which can move the gradients at and beside Au. In our tests it moved some heavy elements' by next to nothing, and Bi's in Bi₂Se₃ by over half."], "caution": "Some of these results are doubtful; see the notes after them.", "structure": {"cell": {"a": 8.179, "b": 8.259, "c": 4.112}, "sites": [["Ag", "2a", 0, 0, 0], ["Ag", "4e", 0.25, 0.25, 0], ["Ag", "4j", 0, 0.249, 0.5], ["Au", "2b", 0.5, 0, 0], ["Au", "4h", 0.2498, 0, 0.5]], "relaxed_in": "r²SCAN", "starting_structure": "a calculated one from the Alexandria database"}, "values": {"sites": {"Ag1": {"Vzz_1e21_V_per_m2": 3.26, "asymmetry": 0.28}, "Ag2": {"Vzz_1e21_V_per_m2": 2.34, "asymmetry": 0.93}, "Ag3": {"Vzz_1e21_V_per_m2": 1.89, "asymmetry": 0.91}, "Au1": {"Vzz_1e21_V_per_m2": 4.28, "asymmetry": 0.45, "Vzz_axis": "along b", "isotope": "197Au", "quadrupole_coupling_size_MHz": 56.6, "highest_NQR_line_MHz": 29.3}, "Au2": {"Vzz_1e21_V_per_m2": 3.0, "asymmetry": 0.02, "Vzz_axis": "along b", "isotope": "197Au", "quadrupole_coupling_size_MHz": 39.7, "highest_NQR_line_MHz": 19.9}}}, "ground_state": {"method": "r²SCAN", "program": "dft", "energy_above_hull_meV_per_atom": 3, "magnetic_order": "none"}, "notes_on_the_results": {"notes": ["At Au1, a coarser mesh of k-points changes the gradient by 6%.", "At Au2, a coarser mesh of k-points changes the gradient by 8%.", "By Löwdin's projections in the DFT code, Au1's d orbitals hold 9.80 electrons, and dxy + dx²−y² − (dxz + dyz)/2 − dz² is −0.01, with z along the axis of Vzz; Au2's d orbitals hold 9.80 electrons, and dxy + dx²−y² − (dxz + dyz)/2 − dz² is −0.01, with z along the axis of Vzz. These counts move charge from anions to cations, so they compare only between sites with like neighbours, and to about 0.03 electron. A positive imbalance makes Vzz more positive, but uneven p orbitals, which aren't counted, often outweigh it.", "The gradient at Au1 and Au2 is less sure than the known error says. Those of linear gold(I) were 11 to 38% too small, and those of square-planar gold(III) up to 1.9 mm/s off, most of all where the measured one is near zero.", "At Ag1, Ag2 and Ag3, a coarser mesh of k-points may change the gradient by up to a quarter, or by 0.04 × 10²¹ V/m² where it is small.", "Where the asymmetry is near 1, Vzz's sign and axis say little."]}, "run_times": {"this_property": ["r²SCAN single point with electric field gradients (8 atoms, 2,744 k-points): 2.8 min on 4 vCPUs (Intel Xeon).", "r²SCAN single point with electric field gradients on a coarser k-mesh as a check (8 atoms, 1,280 k-points): 70 s on 4 vCPUs (Intel Xeon).", "r²SCAN single point (8 atoms, 700 k-points): 40 s on 4 vCPUs (AMD EPYC).", "Together these used 19 vCPU-minutes."]}}